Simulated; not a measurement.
{"step": "cyclo[CH(SiCl)CHCHCHCH]* → (Cp)* + SiCl*", "abbreviations": {"Cp": "cyclopentadienyl, C5H5"}, "face": "IrSi(011)", "about": "Part of a network of reactions for the thermal atomic layer deposition of IrSi on itself. The slab was cut from the crystal at rev-vdW-DF2's lattice (a = 5.556, b = 3.295, c = 6.265 Å), and is 7.4 Å thick, with its lowest 50% of atoms held and Si outermost. In rev-vdW-DF2 it had the lowest surface energy, by only 1 to 3%, of 38 endings of 9 low-index faces that aren't polar, each in its smallest cell, at chemical potentials midway between those of the film's equilibria with its two neighbouring solids. In rev-vdW-DF2's tests of this slab with Cl, CO and an adatom, a finer k-mesh than the energies' moved an energy of adsorption by up to 0.03 eV (1.6%), and more held layers by 0.07 eV (4.1%), where the percentages are of those energies' mean size.", "method": "Plane-wave PAW DFT in our DFT code. rev-vdW-DF2 made the structures and vibrations, from starts that learned potentials proposed, and r²SCAN+rVV10, optB88-vdW and RPBE are single points on those structures. optB88-vdW is close kin to rev-vdW-DF2, so their agreement shows little, and RPBE has no dispersion, so it binds large fragments too weakly. A star marks what is adsorbed. Each fragment is alone in its cell on a clean face, where a film that grows is crowded and rough. Energies are electronic, with no zero-point energy unless they say so. The slab is Ir48Si48, with its lowest 48 atoms held, in a cell of 1.57 nm² by 25 Å, with a dipole correction. Its k-mesh is 2×2 shifted for structures and 2×2 shifted for energies, which are extrapolated from a Gaussian smearing of 0.2 eV. Each energy had a search for lower electronic states. rev-vdW-DF2's also tested for a magnet, and the other methods have spin only where it found one. Wavenumbers are with the slab held still, so by the reduced mass the stretch of a bond to one of its atoms is too low, by up to about half where that atom is much the lighter. Reactants and products are each at their lowest found, and apart, from runs that aren't among those timed here. Atoms count as bonded within 1.22 times the sum of their covalent radii plus 0.1 Å, and hollows of different stacking aren't told apart.", "search": "The learned potential PET-MAD began 18 scans and 40 guesses with the bonds half made, and refined the lowest, which it also tried at 24 other places. Another learned potential climbed from 32 copies of the lowest tops. DFT tried 3 of the lowest paths, and a lower one may exist. Moves between sites and conformers are taken to be faster than the step. One calculator jumped between all these structures, which is the likely cause of any warning on its trajectory's energy.", "known_errors": ["Against 15 barriers of small molecules on Ru, Rh, Ir and NiAl, derived from measurements (three are those of functionals that match molecular beams, one of them RPBE), the mean absolute error was 0.41 eV (46% of the mean size) in rev-vdW-DF2, 0.50 (55%) in r²SCAN+rVV10, 0.35 (39%) in optB88-vdW and 0.16 (18%) in RPBE. On average rev-vdW-DF2 put the 7 from the gas 0.56 eV (77%) too low, the 5 splittings on the surface 0.29 eV (31%) too low and the 3 recombinations 0.28 eV (22%) too high. In rev-vdW-DF2, 29 differences between them of over 0.2 eV (0.87 on average) were 58% off, and 86% had the right sign. So rev-vdW-DF2 missed our pass mark (0.2 eV and 25%, with differences under 50% off and 85% right in sign). RPBE met it. Trends between faces are barely tested. No measured case had a halogen, a precursor or a large ligand, or was on Mo or a silicide.", "A random 162 steps were searched again on PET-MAD alone, about three times as hard and from another seed. In rev-vdW-DF2 its top was over 0.1 eV lower (about 14% of a typical barrier) in 24, and that much higher in 11. Only 10 of the lower ones were converged saddles that lead to the products, and those were at most 0.5 eV lower.", "As a test of the program alone, VASP made r²SCAN+rVV10 single points on the same structures for 1099 steps of smaller fragments without spin. Its barriers differed from our DFT code's by a mean 0.004 eV (0.6% of their mean size), and by at most 0.03."], "outcome": "The top is a saddle that was converged on DFT's forces, with a negative curvature along its mode. DFT relaxations from its two sides gave the structures before and after it. Those could stop at 0.05 eV/Å, so either may be a shelf and no true minimum.", "top_above_the_reactants_eV": {"rev-vdW-DF2": 0.79, "r²SCAN+rVV10": 0.9, "optB88-vdW": 0.7, "RPBE": 0.59, "range": "0.31 eV, 42% of their mean size (0.20 eV without RPBE)"}, "reaction_energy_eV": {"rev-vdW-DF2": 0.4, "r²SCAN+rVV10": 0.49, "optB88-vdW": 0.29, "RPBE": -0.15, "range": "0.64 eV, 192% of their mean size (0.20 eV without RPBE)", "signs": "differ, but only by RPBE's"}, "rates": {"about": "By transition-state theory, at kT/h over the highest in free energy of the top and the two sides, with no tunnelling, diffusion or count of equivalent paths. Where two fragments meet, a constant is per site, and is to be multiplied by both coverages. The adsorbate's atoms vibrate harmonically on a rigid slab, with imaginary modes and those under 50 cm⁻¹ raised to that, which understates the entropy of what is loosely bound.", "°C": [200, 300, 400], "forward": {"rev-vdW-DF2_zero_point_change_to_the_top_eV": -0.06, "rev-vdW-DF2_prefactor_over_the_top_at_300_°C_per_s": "1.3e+13", "log10_rate_constant_per_s": {"rev-vdW-DF2": [5.2, 6.7, 7.7], "r²SCAN+rVV10": [4.1, 5.7, 6.9], "optB88-vdW": [6.2, 7.5, 8.4], "RPBE": [7.4, 8.4, 9.2], "range": [3.3, 2.7, 2.3], "range_without_RPBE": [2.1, 1.8, 1.5]}}, "backward": {"rev-vdW-DF2_zero_point_change_to_the_top_eV": -0.01, "rev-vdW-DF2_prefactor_over_the_top_at_300_°C_per_s": "1.5e+12", "log10_rate_constant_per_s": {"rev-vdW-DF2": [8.1, 8.8, 9.3], "r²SCAN+rVV10": [7.9, 8.7, 9.2], "optB88-vdW": [8.0, 8.7, 9.2], "RPBE": [4.4, 5.8, 6.7], "range": [3.7, 3.0, 2.6], "range_without_RPBE": [0.2, 0.1, 0.1]}}}, "in_rev-vdW-DF2": {"apart": {"cyclo[CH(SiCl)CHCHCHCH]*": "Si to 2 Ir; C to 1 Si; C to 1 Ir (×3)", "(Cp)*": "C to 1 Ir; C to 1 Si (×2)", "SiCl*": "Si to 3 Ir and 2 Si"}, "along_the_path": {"before": {"eV_against_the_top_on_the_structures_mesh": -0.12, "parting_Si2–C3_Å": 2.0, "bonded": "Si to 2 Ir; C to 1 Si (×2); C to 1 Ir"}, "top": {"eV_against_the_top_on_the_structures_mesh": 0.0, "parting_Si2–C3_Å": 2.46, "bonded": "Si to 2 Ir; C to 1 Si (×2); C to 1 Ir"}, "after": {"eV_against_the_top_on_the_structures_mesh": -0.04, "parting_Si2–C3_Å": 3.0, "bonded": "Si to 2 Ir; C to 1 Si (×2); C to 1 Ir"}}, "at_the_top": {"bonds_to_the_slab_Å": {"Si2–Ir(s)": [2.32, 2.36], "C7–Si(s)": [2.0], "C9–Ir(s)": [2.22], "C11–Si(s)": [1.91]}, "own_bonds_Å": {"Cl1–Si2": 2.13, "C3–C5": 1.39, "C5–C7": 1.44, "C7–C9": 1.54, "C3–C11": 1.5, "C9–C11": 1.57}, "bader_charge_e": -0.4, "bader_charges_e": {"Cl1": -0.73, "Si2": 1.44, "C3": -0.16, "C5": -0.02, "C7": -0.49, "C9": -0.1, "C11": -0.59}, "work_function_eV": {"clean": 4.95, "with_it": 4.48}, "d_band_centre_of_the_bonded_atoms_when_clean_eV": -2.1, "largest_move_of_a_slab_atom_Å": 0.38, "wavenumbers_cm-1": "90i 57 98 127 163 193 239 257 294 336 398 484 596 638 697 729 794 820 842 906 934 957 983 1021 1025 1060 1165 1208 1247 1329 1428 2944 2987 2996 3066 3109", "structure_Å": "Cl1 0.00 0.00 2.65; Si2 0.19 1.62 1.28; C3 -0.97 3.25 2.71; H4 -0.15 3.23 3.42; C5 -2.11 2.47 2.86; H6 -2.18 1.59 3.50; C7 -3.18 2.89 1.98; H8 -4.21 2.77 2.33; C9 -2.77 4.26 1.40; H10 -3.44 5.07 1.70; C11 -1.29 4.46 1.87; H12 -1.14 5.40 2.43; Ir(s) 1.76 1.30 -0.45; Ir(s) -0.91 2.20 -0.68; Si(s) -3.15 1.98 0.19; Ir(s) -2.86 4.23 -0.82; Si(s) -0.60 4.61 0.10"}}, "run_times": ["a search for a fragment's poses with the learned potential PET-MAD (108 atoms): 583 s on 16 vCPUs (AMD EPYC).", "a search for a step's saddles with the learned potential PET-MAD (108 atoms): 1,565 s on 16 vCPUs (AMD EPYC).", "rev-vdW-DF2 search for a saddle and its ends in our DFT code, with the learned potential PET-MAD choosing the steps, 2 runs (108 atoms): 831 to 963 s each on 16 vCPUs (AMD EPYC, Intel Xeon).", "rev-vdW-DF2 relaxation of a slab in our DFT code (96 atoms): 55 s on 16 vCPUs (AMD EPYC).", "rev-vdW-DF2 single point on a slab in our DFT code, with a search for lower electronic states, 3 runs (96 to 108 atoms): 29 to 266 s each on 16 vCPUs (AMD EPYC).", "r²SCAN+rVV10 single point on a slab in our DFT code, with a search for lower electronic states, 2 runs (96 to 108 atoms): 116 to 146 s each on 16 vCPUs (AMD EPYC).", "optB88-vdW single point on a slab in our DFT code, with a search for lower electronic states, 2 runs (96 to 108 atoms): 31 to 41 s each on 16 vCPUs (AMD EPYC).", "RPBE single point on a slab in our DFT code, with a search for lower electronic states, 2 runs (96 to 108 atoms): 21 to 71 s each on 16 vCPUs (AMD EPYC, Intel Xeon).", "searches for saddles and their ends with a learned potential, and not DFT (108 atoms): 25 s on one shared H100.", "rev-vdW-DF2 force constants of an adsorbate by finite differences in our DFT code, 2 runs (108 atoms): 693 to 870 s each on 16 vCPUs (AMD EPYC)."]}